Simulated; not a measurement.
{"formula": "FeNpI6", "space_group": "P-31m", "property": "electric field gradients and quadrupole couplings", "method": {"name": "r²SCAN+U+rVV10 (U = 2.5 eV on Fe)", "program": "dft", "known_error": "In our tests on 74 crystals, none a known magnet or with a U, 83 quadrupole couplings lay typically 10% from the measured ones, but small ones can be far off, and in four salts with nearly degenerate d orbitals Fe's Mössbauer splittings were mostly 1.6 to 3 times too large."}, "notes": ["The gradients are for atoms at rest. Vzz is the tensor's principal value of largest size. A coupling is the size of eQVzz/h, for the isotope's tabulated quadrupole moment Q (Stone, IAEA, INDC(NDS)-0833, 2021).", "Spin–orbit coupling is left out, which can move the gradients at and beside Np and I. In our tests it moved some heavy elements' by next to nothing, and Bi's in Bi₂Se₃ by over half.", "The remaining notes are on the crystal's structure and ground state.", "A partly filled 5f shell has several states in r²SCAN, and a calculation can end in one that is up to 0.1 eV per atom above the lowest, with another gap and another ranking of the magnetic orders.", "The ground state's moments on neptunium are the spins alone, without the orbital moments that spin–orbit coupling brings. The real moments on neptunium, and their order, may be quite different, or they may vanish.", "r²SCAN puts the filled 5f levels of neptunium too high and the empty ones too low, so the real gap may be much wider than r²SCAN's, as it was by 1.5 to 2 eV in our tests of three dioxides.", "The ground state leaves out spin–orbit coupling, which may narrow its gap.", "r²SCAN+U+rVV10 can choose the wrong magnetic order, or give one to a crystal that really has none."], "caution": "The crystal's structure or ground state is in some doubt; see the notes after the results.", "values": {"sites": {"Fe": {"Vzz_1e21_V_per_m2": -19.1, "asymmetry": 0.0}, "Np": {"Vzz_1e21_V_per_m2": null}, "I": {"Vzz_1e21_V_per_m2": -23.1, "asymmetry": 0.61, "Vzz_axis": "at right angles to c", "isotope": "127I", "quadrupole_coupling_size_MHz": 384, "highest_NQR_line_MHz": 108}}}, "structure": {"cell": {"a": 7.249, "c": 6.972}, "sites": [["Fe", "1a", 0, 0, 0], ["Np", "1b", 0, 0, 0.5], ["I", "6k", 0.3249, 0, 0.2329]], "relaxed_in": "r²SCAN+U+rVV10 (U = 2.5 eV on Fe)", "starting_structure": "a calculated one from the Alexandria database"}, "ground_state": {"method": "r²SCAN+U+rVV10", "program": "dft", "energy_above_hull_meV_per_atom": 13, "magnetic_order": "ferrimagnetic"}, "notes_on_the_results": {"notes": ["In 10²¹ V/m², Vzz comes out as −11.2 (asymmetry 0.00) at Np. That isn't given as a value, since the f shell may be partly filled, and this calculation can't be relied on for which of its orbitals are filled.", "By Löwdin's projections, I's p orbital along the axis of Vzz holds 1.83 electrons, and the two across it 1.71 each on average. These counts move charge from anions to cations, so they compare only between sites with like neighbours, and to about 0.03 electron. In our tests an imbalance of under 0.2 electron followed the gradient poorly.", "The gradients are those of the magnetic state, whose order, uneven filling of the orbitals or slight distortion can give a site a gradient or an asymmetry that the structure's symmetry forbids. Where it makes a site's atoms differ, the largest is given. Vzz runs from −23.1 to −22.4 at I and from −19.1 to −18.3 at Fe. An NQR line leaves out the hyperfine field of that order, which would split it.", "The remaining notes are on the crystal's structure and ground state.", "Relaxing the crystal in its magnetic order failed or led to another order, so its structure is not its own minimum.", "The electrons with a U may settle in several states, and this is the lowest that a search found in this cell."]}, "run_times": {"this_property": ["r²SCAN+U+rVV10 single point with electric field gradients, 2 runs (32 atoms, 36 k-points, spin-polarised): 4.7 to 12 min each on 16 vCPUs.", "r²SCAN+U+rVV10 single point (32 atoms, 36 k-points, spin-polarised): 10 min on 16 vCPUs (Intel Xeon).", "Together these used 7.1 vCPU-hours."]}}